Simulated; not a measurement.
{"formula": "Ba2AuSb2", "space_group": "C2/m", "property": "electric field gradients and quadrupole couplings", "method": {"name": "r²SCAN+rVV10", "program": "dft", "known_error": "These runs use's own PAW data, which differ from the ground state's."}, "notes": ["The gradients are for atoms at rest. Vzz is the tensor's principal value of largest size. A coupling is the size of eQVzz/h, for the isotope's tabulated quadrupole moment Q (Stone, IAEA, INDC(NDS)-0833, 2021). A site's number counts its element's sites in the structure's order.", "Spin–orbit coupling is left out, which can move the gradients at and beside Au and Sb. In our tests it moved some heavy elements' by next to nothing, and Bi's in Bi₂Se₃ by over half."], "caution": "Some of these results are doubtful; see the notes after them.", "structure": {"cell": {"a": 12.523, "b": 4.759, "c": 12.289, "beta": 111.08}, "sites": [["Ba", "4i", 0.0771, 0, 0.4012], ["Ba", "4i", 0.308, 0, 0.8537], ["Au", "4i", 0.4236, 0, 0.1838], ["Sb", "4i", 0.0544, 0, 0.9151], ["Sb", "4i", 0.3392, 0, 0.3603]], "relaxed_in": "r²SCAN+rVV10", "starting_structure": "a calculated one from the Alexandria database"}, "values": {"sites": {"Ba1": {"Vzz_1e21_V_per_m2": -7.09, "asymmetry": 0.65, "isotope": "137Ba", "quadrupole_coupling_size_MHz": 40.5, "highest_NQR_line_MHz": 21.6}, "Ba2": {"Vzz_1e21_V_per_m2": 3.79, "asymmetry": 0.04, "isotope": "137Ba", "quadrupole_coupling_size_MHz": 21.6, "highest_NQR_line_MHz": 10.8}, "Au": {"Vzz_1e21_V_per_m2": 39.0, "asymmetry": 0.27, "Vzz_axis": "at 86° to its shortest bond (to Sb)", "isotope": "197Au", "quadrupole_coupling_size_MHz": 516, "highest_NQR_line_MHz": 261}, "Sb1": {"Vzz_1e21_V_per_m2": 33.2, "asymmetry": 0.98, "isotope": "121Sb", "quadrupole_coupling_size_MHz": 436, "highest_NQR_line_MHz": 116}, "Sb2": {"Vzz_1e21_V_per_m2": 23.1, "asymmetry": 0.13, "isotope": "121Sb", "quadrupole_coupling_size_MHz": 303, "highest_NQR_line_MHz": 90.6}}}, "ground_state": {"method": "r²SCAN+rVV10", "program": "dft", "energy_above_hull_meV_per_atom": 52, "magnetic_order": "none"}, "notes_on_the_results": {"notes": ["By Löwdin's projections in the DFT code, Au's d orbitals hold 9.69 electrons, and dxy + dx²−y² − (dxz + dyz)/2 − dz² is −0.04, with z along the axis of Vzz. These counts move charge from anions to cations, so they compare only between sites with like neighbours, and to about 0.03 electron. A positive imbalance makes Vzz more positive, but uneven p orbitals, which aren't counted, often outweigh it.", "The gradient at Au is less sure than the known error says. Those of linear gold(I) were 11 to 38% too small, and those of square-planar gold(III) up to 1.9 mm/s off, most of all where the measured one is near zero.", "At Ba1, Ba2, Sb1 and Sb2, a coarser mesh of k-points may change the gradient by up to a quarter, or by 0.04 × 10²¹ V/m² where it is small.", "Where the asymmetry is near 1, Vzz's sign and axis say little."]}, "run_times": {"this_property": ["r²SCAN+rVV10 single point with electric field gradients (10 atoms, 1,152 k-points): 73 s on 16 vCPUs (Intel Xeon).", "r²SCAN+rVV10 single point with electric field gradients on a coarser k-mesh as a check (10 atoms, 675 k-points): 62 s on 16 vCPUs (Intel Xeon).", "r²SCAN+rVV10 single point (10 atoms, 288 k-points): 25 s on 16 vCPUs (AMD EPYC).", "Together these used 43 vCPU-minutes."]}}